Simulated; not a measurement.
{"formula": "ScNbNi2Sn2", "space_group": "R3m", "property": "spin–orbit splittings at the band edges", "method": {"name": "r²SCAN with spin–orbit coupling", "program": "dft", "known_error": "In our tests on 11 semiconductors with no atom heavier than tellurium, r²SCAN's split-off energies were typically 5% under the measured ones (in Carrier and Wei, arXiv:cond-mat/0403409), while its gaps are usually too narrow, and its spin splittings have had only one test against measurement (Sakano et al., arXiv:1205.3005)."}, "notes": ["The bands, and so the gap, were made self-consistent with spin–orbit coupling, with no atom moved.", "Coordinates of k are in the reciprocal axes of the conventional cell.", "The remaining notes are on the crystal's structure and ground state.", "In an intermetallic compound, boride, carbide or silicide of a transition metal, the gap in r²SCAN can be too wide as well as too narrow."], "structure": {"cell": {"a": 4.255, "c": 20.932}, "sites": [["Sc", "3a", 0, 0, 0], ["Nb", "3a", 0, 0, 0.4976], ["Ni", "3a", 0, 0, 0.3787], ["Ni", "3a", 0, 0, 0.8703], ["Sn", "3a", 0, 0, 0.2492], ["Sn", "3a", 0, 0, 0.7491]], "relaxed_in": "r²SCAN", "starting_structure": "a calculated one from the Materials Project"}, "values": {"r²SCAN_gap_without_the_coupling_eV": 0.54, "r²SCAN_gap_with_the_coupling_eV": 0.51, "valence_top_at": "zone-boundary point k = (0, 0, 1.5)", "conduction_bottom_at": "zone-boundary point k = (0, 0.5, 1)", "valence_spin_splitting_meV": 0, "valence_spin_splitting_coefficient_α_eV_Å": "under 0.05", "conduction_spin_splitting_meV": 0, "conduction_spin_splitting_coefficient_α_eV_Å": 0.14}, "ground_state": {"method": "r²SCAN", "program": "dft", "energy_above_hull_meV_per_atom": 0, "magnetic_order": "none"}, "notes_on_the_results": {"notes": ["Without the coupling, neither edge is a threefold level that lies clear of the other bands, so no split-off energy is given.", "Spins at the valence edge: the band's two branches lie within 1 meV of each other. Near the zone-boundary point k = (0, 0, 1.5) they have no splitting that is linear in k, or one with a coefficient under 0.05 eV Å. The fit gives about 0.009, which is too small to be resolved here.", "Spins at the conduction edge: the band's two branches lie within 1 meV of each other. Near the zone-boundary point k = (0, 0.5, 1) they part by 2αk, with a linear coefficient α of 0.14 eV Å along [1 0 0], 0.09 roughly along [2 3 1], and next to nothing at right angles to both. The spins turn the opposite way to k as k goes round the point, in Dresselhaus's pattern. Their component along any one axis makes up at most 73% of their squared length, with each direction of k weighted by its splitting squared. The points that are equivalent to it, or nearly, have other axes, and over them all the share is 40%. Rashba's pattern makes up 11% of the spins' squared length, with the same weights."]}, "run_times": {"this_property": ["r²SCAN+SOC single point with band energies (6 atoms, 196 k-points, with a search for the band edges over many further k-points): 17 s on 16 vCPUs (AMD EPYC)."]}}